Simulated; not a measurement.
{"formula": "Mn5B3", "space_group": "I4/mcm", "property": "phonon-limited electrical resistivity", "method": {"name": "An attempt at harmonic phonons and their coupling to each spin's electrons by linear response in PBEsol, without spin–orbit coupling, and then at the Boltzmann equation with the spins held as they came out, whose result our own script scales to the converged plasma energies", "program": "dft", "known_error": "It leaves out magnons and disorder of the spins, and in our tests it gave 0.24 to 0.79 times the measured resistivities of seven magnets that are ordered at 300 K, and Fe's current a polarisation of 21%, against 77% measured in a film (arXiv:2412.20531). Those runs had passed the checks that this one failed."}, "notes": ["Magnons and disorder of the spins are left out. They add to the resistivity and mix the two spins' currents, the more so the nearer the ordering temperature is, which isn't calculated here.", "These numbers are for spins that are held in order, which can itself make directions differ. If the real crystal orders only below 300 K, or not at all, then at 300 K its current isn't polarised, and any disordered moments may scatter more than the phonons do.", "It's in PBEsol since we don't run r²SCAN's linear response on magnets.", "The remaining notes are on the crystal's structure and ground state.", "r²SCAN can give a metal moments that are too large, or that the real one lacks, and can choose the wrong order."], "caution": "Some of these results are doubtful; see the notes after them.", "values": {"resistivity_300K_microohm_cm": null}, "structure": {"cell": {"a": 5.372, "c": 10.103}, "sites": [["Mn", "4c", 0, 0, 0], ["Mn", "16l", 0.1716, 0.6716, 0.1445], ["B", "4a", 0, 0, 0.25], ["B", "8h", 0.3813, 0.8813, 0]], "relaxed_in": "r²SCAN", "starting_structure": "a calculated one, made by putting other elements into a structure from the Materials Project or the Crystallography Open Database and relaxing it with the learned potential PET-OMat"}, "ground_state": {"method": "r²SCAN", "program": "dft", "energy_above_hull_meV_per_atom": 42, "magnetic_order": "ferromagnetic"}, "notes_on_the_results": {"notes": ["No value is given. PBEsol loses or turns 42% of its moments, so the response would be of another state than the ground state's. Either state may be the real one.", "The run's numbers follow all the same. They may be far off.", "The DFT code relaxed the crystal again in PBEsol, starting from the ground state's magnetic order, where its volume is 5.3% smaller. The moments within its atoms' spheres are 33% below the ground state's, and its net moment is 6.39 μB per formula unit, against the ground state's 8.61. Linear response gave its harmonic phonons and their coupling to each spin's electrons, on a mesh that stands for a supercell 14 Å wide.", "With the spins held as they came out, the Boltzmann equation gives a perfect crystal 41.9 μΩ cm from phonons at 300 K, as the inverse of its mean conductivity. It is 44.6 in the plane of a and b, and 37.3 along c. The mean free path, weighted by the current, is 2.99 nm. That is so short that a real crystal's resistivity would begin to saturate.", "Carriers, in PBEsol: those of the majority spin have a plasma energy of 1.79 eV and 0.44 states per eV per atom, with λ = 0.49 and λ_tr = 0.53. Those of the minority have a plasma energy of 3.00 eV and 0.29 states per eV per atom, with λ = 0.51 and λ_tr = 0.51. λ_tr counts each collision by how much it turns the current.", "By Ziman's formula, each spin's conductivity goes as its plasma energy squared over λ_tr. If only phonons scatter, and no collision flips a spin, the current's spin polarisation is then −50% in the mean over directions, and runs from −67% to −40% with the direction.", "By Drude's formula, the resistivity is scaled from the plasma energies on the Fermi surface's mesh to the converged ones. On half as many points along each axis of that mesh, it differs by up to 4%. For any spin that carries much of the current, the full mesh's density of states is within 3% of the converged one. The phonons' own mesh wasn't refined. At q = (0.5, 0, 0.5) in the reciprocal axes of the cell that is given, where a distortion would double the primitive cell, the phonons are merely interpolated, so an instability there could be missed."]}, "run_times": {"this_property": ["PBEsol single point, 2 runs (16 atoms, spin-polarised): 9 s (75 k-points) and 54 s (800 k-points) on 4 vCPUs (Intel Xeon).", "PBEsol relaxation (16 atoms, 245 k-points, spin-polarised, 7 steps): 26 s on 4 vCPUs (Intel Xeon Platinum 8488C).", "PBEsol DFPT electron–phonon coupling with its ground state and Boltzmann resistivity (16 atoms, 128 k-points, 16-point q-mesh, 3,456-point fine k- and q-mesh, spin-polarised): 74 min on 60 vCPUs (AMD EPYC).", "Together these used 74 vCPU-hours."]}}